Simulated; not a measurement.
{"formula": "Sc2Ti2Sb2N", "space_group": "I4/mmm", "property": "magnetic moments under pressure", "method": {"name": "r²SCAN, from cells of slightly less and more volume with the shape and atoms relaxed, at 0 K", "program": "dft", "known_error": "In our tests of r²SCAN on three strongly magnetic metals, the net moment's fall with pressure was within 12% of the measured one in two of them, but three times too small in YFe₂, and in 29 crystals whose d ln m/d ln V was 1 or more, another meta-GGA found no magnetic order in half, and typically differed by a factor of two in the rest."}, "notes": ["The values leave out spin–orbit coupling.", "The remaining notes are on the crystal's structure and ground state.", "r²SCAN can give a metal moments that are too large, or that the real one lacks, and can choose the wrong order."], "caution": "The crystal's structure or ground state is in some doubt; see the notes after the results.", "structure": {"cell": {"a": 4.175, "c": 14.727}, "sites": [["Sc", "4e", 0, 0, 0.1569], ["Ti", "4c", 0, 0.5, 0], ["Sb", "4e", 0, 0, 0.3578], ["N", "2a", 0, 0, 0]], "relaxed_in": "r²SCAN", "starting_structure": "a calculated one from the Alexandria database"}, "values": {"log_moment_slope_with_log_volume": 4.87, "hydrostatic_bulk_modulus_GPa": 100}, "ground_state": {"method": "r²SCAN", "program": "dft", "energy_above_hull_meV_per_atom": 83, "magnetic_order": "antiferromagnetic"}, "notes_on_the_results": {"notes": ["With 2% less and more volume (steps of 0.02 in ln V), and the shape and atoms relaxed, in the same magnetic order, the pressure changes by +2.12 and −1.90 GPa, which is a bulk modulus of 100 GPa. Each 1% of volume changes a by 0.36% and c by 0.29%.", "The integral of the spin density's size, which is 0.27 μB per atom, changes by −9.99% when squeezed and by +9.47% when stretched, so d ln m/d ln V is 4.87.", "The remaining notes are on the crystal's structure and ground state.", "In its magnetic order, a distortion strains the crystal by up to 0.8% and shifts atoms by up to 0.02 Å, which is averaged out in the structure that is given."]}, "run_times": {"this_property": ["r²SCAN relaxation in a fixed cell, 7 runs (14 atoms, 392 k-points, spin-polarised): from 49 s to 3.0 min (both of those: 3 steps) on 16 vCPUs, summing to 14 min."]}}